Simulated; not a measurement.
{"material": "amorphous Ge₁₆Sb₇Se₇₀Te₇", "family": "selector and phase-change alloys", "design": {"base": "Se", "second": "Te", "second_percent": 7, "third": "Sb", "third_percent": 7, "fourth": "Ge", "fourth_percent": 16}, "nominal_atomic_percent": {"Ge": 16.0, "Sb": 7.0, "Se": 70.0, "Te": 7.0}, "method": "One cell of this glass, which learned potentials quenched from the melt and DFT then relaxed. One cell's values scatter about the glass's. The melts were cooled under a load, which was chosen to bring six trial glasses near their measured densities. So fast a quench leaves more disorder than a real glass has, and the composition may really crystallise or unmix. VASP then calculated the cells in r²SCAN+rVV10 at one k-point, without spin. A cell counts as relaxed if no force is over 0.15 eV/Å. A learned potential proposes how the ions follow a strain or a field, and directions in which it slides are pinned. That can leave one cell's modulus a fifth too high. The moduli are Voigt's averages, an upper bound. Neighbours are counted within 0.4 Å of the sum of their covalent radii but not across four-membered rings, and their means are over the atoms. The mean bond length averages each kind of bond's median. The formation energy is from the elements' crystals and molecules, whose runs had their own cutoff and k-meshes, with no correction. The electrons' responses are plain r²SCAN's. The spectrum is of independent electrons on a finer mesh, with the empty bands raised by HSE06's shift. Tauc's line is fitted where α is 100,000 to 400,000 per cm. The index is at 1550 nm, from that spectrum alone. The index leaves out the defects' absorption, below the Tauc gap or under 0.25 eV in r²SCAN. A nearly gapless cell's index can be a fifth from the others'.", "check_against_measurements": {"summary": "Against measurements on chalcogenide films and glasses, this method's mean error, and its root-mean-square error in a change, were: density 3% low and 4% (32 cases, and 1 with no value); Young's modulus 14% low and 20% (32 cases); index 7% high and 11% (18 cases); dielectric constant κ 4% high and 24% (8 cases, and 2 with no value); Tauc gap 22% low and 29% (27 cases). Over amorphous materials of all sorts, they were 1% high and 2% for 50 bond lengths, and 1% high and 13% for 53 coordination numbers. Between like materials the Tauc gap did no better than predicting no change. There were too few cases to judge dielectric constant κ. No formation energy or thermal conductivity was compared.", "properties": {"density": {"bar": "met", "least_change_taken_as_resolved": "10%"}, "Young's modulus": {"bar": "missed, with an error in a change of 20%, against a bar of 13% and 44% for predicting no change", "least_change_taken_as_resolved": "22%"}, "refractive index": {"bar": "missed, with an error in a change of 11%, against a bar of 3.5% and 22% for predicting no change", "least_change_taken_as_resolved": "13%"}, "mean bond length": {"bar": "missed, with an error in a change of 2.7% among films, against a bar of 2% and 22% for predicting no change", "least_change_taken_as_resolved": "4%"}, "mean coordination number": {"bar": "missed, with an error in a change of 13% (15% among films), against a bar of 10% and 69% for predicting no change", "least_change_taken_as_resolved": "17%"}}, "failed": {"Tauc gap, between like materials": "an error in a change of 29%, against a bar of 9% and 24% for predicting no change"}}, "atoms_in_the_cell": {"Ge": 16, "Sb": 6, "Se": 69, "Te": 7}, "density_g_per_cm3": 4.388, "youngs_modulus_gpa": 12.403, "mean_coordination": 2.429, "mean_bond_length_angstrom": 2.442, "formation_energy_ev_per_atom": -0.093, "static_dielectric_constant": 11.217, "refractive_index": 2.7, "tauc_gap_ev": 1.551, "bulk_modulus_gpa": 10.209, "shear_modulus_gpa": 4.78, "electronic_dielectric_constant": 7.037, "hse06_gap_between_levels_at_gamma_ev": 1.298, "failures": [], "structure_from_the_learned_potential": {"cubic_cell_side_angstrom": 14.592, "positions_angstrom": {"Ge": [[12.702, 5.432, 7.312], [9.321, 11.687, 0.835], [13.091, 1.323, 0.448], [7.011, 13.168, 2.194], [5.302, 5.657, 12.513], [1.46, 7.303, 6.609], [13.421, 4.275, 13.229], [13.748, 0.161, 3.84], [5.743, 6.847, 1.07], [3.066, 14.509, 11.082], [12.668, 2.851, 5.044], [3.788, 12.544, 3.689], [8.826, 1.881, 9.403], [8.532, 10.413, 12.054], [4.792, 3.299, 0.627], [11.239, 1.842, 11.897]], "Sb": [[12.443, 13.536, 6.934], [7.65, 3.492, 6.818], [14.418, 14.574, 10.31], [6.144, 13.571, 11.969], [12.895, 10.745, 2.045], [6.462, 2.172, 3.756]], "Se": [[1.568, 12.684, 10.887], [4.251, 8.496, 0.193], [7.984, 5.663, 3.682], [13.187, 11.779, 8.755], [8.173, 13.684, 0.162], [5.857, 5.715, 10.201], [13.222, 10.19, 14.12], [7.86, 9.805, 8.655], [7.852, 10.991, 2.553], [0.061, 0.145, 7.751], [9.188, 4.146, 8.823], [3.559, 3.648, 8.036], [0.267, 9.375, 6.618], [6.461, 10.186, 13.151], [11.469, 2.62, 1.69], [4.369, 4.521, 5.991], [0.22, 2.801, 14.427], [0.282, 2.133, 4.53], [11.854, 6.438, 9.336], [2.048, 11.531, 0.48], [1.561, 5.919, 0.151], [12.012, 0.109, 13.317], [10.807, 0.655, 9.897], [9.063, 3.257, 4.663], [14.535, 6.347, 13.048], [9.936, 9.919, 13.936], [2.75, 12.931, 7.046], [3.093, 14.367, 5.107], [13.924, 12.673, 4.948], [12.176, 3.111, 7.326], [1.833, 11.398, 2.89], [0.304, 5.647, 2.131], [11.372, 6.29, 5.534], [11.549, 10.109, 9.21], [12.873, 3.367, 11.113], [0.362, 5.19, 6.677], [9.279, 3.001, 12.696], [14.35, 14.257, 1.598], [1.721, 1.785, 10.611], [7.892, 0.886, 7.522], [8.942, 8.686, 10.396], [3.714, 7.449, 12.743], [0.927, 9.634, 14.428], [4.736, 13.222, 1.64], [3.09, 1.788, 1.223], [5.285, 6.659, 6.446], [3.965, 14.585, 13.235], [5.135, 11.008, 4.929], [7.156, 6.13, 13.889], [2.635, 7.051, 8.635], [9.994, 11.766, 5.694], [11.49, 0.921, 4.221], [0.616, 7.673, 3.271], [7.009, 7.832, 2.728], [3.67, 1.919, 3.477], [12.12, 4.855, 3.816], [4.283, 5.183, 1.965], [8.914, 12.51, 11.128], [2.61, 7.381, 4.495], [7.563, 1.835, 11.408], [11.264, 12.712, 1.69], [5.025, 14.366, 9.71], [5.378, 3.494, 9.494], [1.363, 10.4, 8.491], [5.112, 11.193, 11.525], [13.077, 8.304, 9.933], [7.529, 14.415, 4.107], [4.471, 3.467, 12.89], [6.937, 2.435, 1.215]], "Te": [[7.828, 6.596, 6.029], [11.208, 9.52, 5.502], [10.941, 8.85, 2.832], [11.166, 4.526, 14.565], [5.169, 12.251, 7.201], [9.212, 11.969, 8.331], [3.716, 9.357, 8.476]]}}, "structure_relaxed_by_dft": {"cubic_cell_side_angstrom": 14.606, "positions_angstrom": {"Ge": [[12.797, 5.443, 7.364], [9.518, 11.766, 0.763], [13.115, 1.216, 0.357], [7.233, 13.282, 2.134], [5.235, 5.582, 12.688], [1.353, 7.511, 6.501], [13.568, 4.161, 13.151], [13.747, 0.142, 3.779], [5.86, 6.878, 1.158], [2.836, 0.005, 11.195], [12.709, 2.826, 5.1], [3.921, 12.416, 3.301], [8.727, 1.873, 9.456], [8.361, 10.555, 12.069], [4.871, 3.283, 0.921], [11.224, 1.794, 11.867]], "Sb": [[12.28, 13.465, 6.794], [7.514, 3.499, 6.908], [14.267, 0.091, 10.213], [5.746, 13.494, 12.319], [13.155, 10.712, 1.995], [6.915, 2.212, 3.765]], "Se": [[1.295, 12.812, 11.054], [4.192, 8.414, 0.396], [8.165, 5.961, 3.699], [13.109, 11.859, 8.706], [8.506, 13.869, 0.214], [5.747, 5.661, 10.363], [13.324, 10.136, 14.06], [7.729, 9.836, 8.628], [7.988, 11.072, 2.463], [0.021, 14.564, 7.672], [9.126, 4.138, 8.82], [3.44, 3.768, 8.148], [0.027, 9.491, 6.646], [6.472, 10.29, 13.449], [11.604, 2.578, 1.648], [4.267, 4.488, 6.046], [0.294, 2.579, 14.261], [0.28, 2.109, 4.501], [11.997, 6.432, 9.422], [2.118, 11.521, 0.213], [1.626, 5.802, 0.204], [12.004, 0.008, 13.238], [10.745, 0.667, 9.833], [9.108, 3.244, 4.775], [0.139, 6.215, 13.018], [10.088, 10.169, 13.691], [2.508, 12.714, 7.239], [2.633, 14.158, 4.387], [13.883, 12.65, 4.857], [12.392, 3.075, 7.427], [2.388, 10.798, 2.514], [0.328, 5.612, 2.146], [11.347, 6.185, 5.631], [11.517, 10.152, 9.301], [12.849, 3.34, 11.042], [0.429, 5.317, 6.647], [9.305, 2.973, 12.695], [14.449, 14.251, 1.56], [1.581, 1.867, 10.517], [7.678, 0.892, 7.618], [8.719, 8.769, 10.463], [3.89, 7.555, 12.805], [1.026, 9.604, 14.122], [4.984, 13.399, 1.433], [2.974, 2.094, 1.762], [5.119, 6.693, 6.211], [3.554, 0.097, 13.408], [5.23, 11.127, 4.823], [7.162, 6.044, 13.977], [2.537, 7.305, 8.564], [10.185, 11.675, 5.719], [11.516, 0.914, 4.227], [0.437, 7.712, 3.213], [7.376, 7.964, 2.6], [3.827, 1.487, 3.899], [12.218, 4.846, 3.904], [4.558, 5.215, 2.259], [8.41, 12.653, 11.005], [2.496, 7.657, 4.384], [7.528, 1.779, 11.482], [11.486, 12.663, 1.659], [4.867, 14.321, 9.975], [5.275, 3.464, 9.583], [1.589, 10.683, 8.294], [4.84, 11.08, 11.954], [13.051, 8.407, 10.016], [7.814, 14.411, 4.121], [4.333, 3.439, 13.208], [7.055, 2.355, 1.169]], "Te": [[7.667, 6.666, 6.097], [11.313, 9.405, 5.555], [11.212, 8.821, 2.826], [11.311, 4.428, 14.483], [5.028, 12.428, 7.042], [9.073, 11.99, 8.406], [3.859, 9.468, 8.357]]}}, "run_times": ["melt and quench on a learned NEP in LAMMPS, and an anneal on PET-MAD-S 1.6, 6 runs (98 to 102 atoms): 723 to 1,792 s each on 4 vCPUs (AMD EPYC, Intel Xeon).", "r²SCAN+rVV10 relaxation in VASP, 6 runs (98 to 102 atoms): 607 to 1,290 s each on 16 vCPUs (AMD EPYC, Intel Xeon).", "r²SCAN response to a field in VASP, 4 runs (98 to 102 atoms): 1,127 to 2,483 s each on 16 vCPUs (AMD EPYC, Intel Xeon).", "r²SCAN+rVV10 force constants in VASP, 4 runs (98 to 102 atoms): 409 to 881 s each on 16 vCPUs (AMD EPYC, Intel Xeon).", "r²SCAN+rVV10 elastic constants in VASP, 6 runs (98 to 102 atoms): 781 to 1,538 s each on 16 vCPUs (AMD EPYC, Intel Xeon).", "HSE06 levels in VASP, 4 runs (98 to 102 atoms): 209 to 418 s each on 16 vCPUs (AMD EPYC, Intel Xeon).", "r²SCAN optical spectrum in VASP, 4 runs (98 to 102 atoms): 445 to 1,102 s each on 16 vCPUs (Intel Xeon)."]}